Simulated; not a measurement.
{"formula": "RbSmO2", "space_group": "R-3m", "property": "point defect", "of": {"defect": "V on Sm's site"}, "method": {"name": "r²SCAN supercell at one k-point, searched from several starting structures in PBEsol, relaxed in VASP, given its energies by single points in our DFT code, corrected for its size, and set against HSE06's band edges", "program": "VASP 6.6.1 for the supercells' structures, with our DFT code for their energies, our DFT code for the band edges and the permittivity, and pydefect 0.10.1 for the correction", "known_error": "Twenty-nine levels of Ti to Cu, nearly all in tetrahedral semiconductors, were 0.2 eV from measured ones on average, but both in gaps of over 3.5 eV were 0.8 too high; formation energies were 0.5 eV off for Schottky and Frenkel pairs, nearly all in halides, and a like calculation of neutral oxygen vacancies was 0.8 eV off. All those tests but the oxygen vacancies' had VASP's energies for the supercells, and not our DFT code's. The cells weren't relaxed again in our DFT code, which would usually change the energies only slightly. A capture's relaxation and emission peak are more sensitive to that."}, "notes": ["Charges from +3 to −2 were calculated, in a supercell of 48 atoms whose images lie 9.9 Å apart. There, at one mean-value k-point, away from Γ, VASP relaxed 31 defect structures with PBEsol, and then, with r²SCAN, the best at each charge that the defect held. A relaxation stops, often at its first step in the second functional, once it is predicted to gain under 4 meV more in the first or 8 meV in the second, and that gain is counted. One that runs out of steps may have up to 50 meV left. The size correction (after Kumagai and Oba) uses a static permittivity of 10.3 to 19.0 by axis.", "Aligned by the mean electrostatic potential, HSE06's valence-band top lies 0.72 eV below r²SCAN's, and its conduction-band bottom 0.28 eV above r²SCAN's, whose gap is 3.93 eV with the supercell's settings. The 4f electrons of Sm are held in the core, so any band edge, level or trapping that they would bring is left out. Unless it is said below, a deep level stays put while those edges move, so its depth changes by that edge's shift.", "Where V has a partly filled d or f shell, its levels are less sure, since r²SCAN misplaces such a shell.", "The remaining notes are on the crystal's structure and ground state.", "Sm is calculated as trivalent, with its 4f electrons held in the core, so their moment and levels are left out. Its PAW file is pslibrary's, regenerated with an added f projector that was set by agreement with VASP.", "Sm's empty 4f level may really lie below the conduction band, and narrow the gap.", "The gap in r²SCAN is usually too narrow, unless a real 4f level lies inside it."], "caution": "Some of these results are doubtful; see the notes after them.", "values": {"host_band_gap_eV": 4.93, "stable_charges": [2, 1, 0, -1], "further_charges_may_be_stable": true, "transition_levels": [{"charges": "+2/+1", "above_valence_band_eV": 2.69, "below_conduction_band_eV": 2.24}, {"charges": "+1/0", "above_valence_band_eV": 3.16, "below_conduction_band_eV": 1.77}, {"charges": "0/-1", "above_valence_band_eV": 3.74, "below_conduction_band_eV": 1.19}], "formation_energy_with_fermi_level_at_valence_band_top_eV": {"+2": -3.0, "+1": -0.32, "0": 2.84, "-1": 6.58}, "formation_energy_with_fermi_level_in_mid_gap_eV": 1.92, "growth_for_these_energies": {"favours_the_defect": "most", "chemical_potentials_from_elements_at_0_K_eV": {"V": -1.8, "Sm": -2.95}, "in_equilibrium_with": ["elemental Rb", "solid Sm₂O₃ from the Materials Project", "solid Rb₃VO₄ from Alexandria"]}, "unpaired_electrons_outside_4f_shells": {"+2": 0, "+1": 1, "0": 2, "-1": 3}, "capture_of_a_carrier": {"charge_before": 1, "captures": "hole", "zero_phonon_line_eV": 2.69, "relaxation_energy_eV": 1.09, "mean_phonon_energy_meV": 61, "huang_rhys_factor": 17.9, "classical_barrier_to_nonradiative_capture_eV": 0.59, "emission_peak_if_radiative_eV": 1.6, "emission_width_at_300_K_eV": 0.67}}, "structure": {"cell": {"a": 3.582, "c": 19.619}, "sites": [["Rb", "3a", 0, 0, 0], ["Sm", "3b", 0, 0, 0.5], ["O", "6c", 0, 0, 0.2267]], "relaxed_in": "r²SCAN", "starting_structure": "a measured one from the Crystallography Open Database"}, "ground_state": {"method": "r²SCAN", "program": "our DFT code", "energy_above_hull_meV_per_atom": 0, "magnetic_order_without_4f_moments": "none"}, "notes_on_the_results": {"notes": ["The formation energies and levels are from single points in our DFT code with r²SCAN, at the same k-point, on the structures that VASP relaxed: the perfect cell's and the defect's at charges of +3, +2, +1, 0, −1 and −2. The elements' energies are our DFT code's too, as the chemical potentials are. The structures, the spins, the orbitals that decide which states count and the relaxation that follows a capture are VASP's. So are r²SCAN's own gap and band edges above, and the energy by which the perfect crystal traps a carrier, which therefore compares only roughly with the energies here. Our DFT code holds the 4f electrons of Sm in the core too, with an f projector that was set by agreement with VASP.", "At a charge of +2, it has 5 O at 1.76 to 1.90 Å, where Sm had 6 O at 2.38 Å (of which 1 O is now 3.17 Å away), and lies 0.4 Å off the site. At a charge of +1, with one unpaired electron and 93% of the atoms' spin on one V, it has 5 O at 1.80 to 2.01 Å, where Sm had 6 O at 2.38 Å (of which 1 O is now 3.09 Å away), and lies 0.3 Å off the site. At a charge of +3, with one unpaired electron and 88% of the atoms' spin on two O, it has 6 O at 1.79 to 2.20 Å, where Sm had 6 O at 2.38 Å, and lies 0.3 Å off the site. At a charge of 0, with two unpaired electrons and 99% of the atoms' spin on one V, it has 6 O at 2.13 to 2.22 Å, where Sm had 6 O at 2.38 Å. At a charge of −1, with three unpaired electrons and 97% of the atoms' spin on one V, it has 6 O at 2.31 to 2.34 Å, where Sm had 6 O at 2.38 Å.", "At a charge of +1 the defect can capture a hole from the valence-band top, which frees 2.69 eV. The atoms then move, by 1.7 amu^½ Å in mass-weighted distance, and give 1.09 eV to phonons, so the emission peaks at 1.60 eV. Of that relaxation, 0.44 eV is the correction for the cell's size, mostly for the ions' polarisation beyond it. The motion and its forces are only those within the cell. By the forces that set off that motion, the phonons' mean energy is 61 meV, and so the Huang–Rhys factor is 18. That makes the band 0.60 eV wide at half its height in the cold, and 0.67 eV at 300 K. The two states' parabolas cross 0.59 eV up, which is the classical barrier to capture without light. Any error in HSE06's gap passes into these energies. Stiff modes rule the phonons' mean energy, so the Huang–Rhys factor is a lower bound. This isn't the light of a transition within V's own d or f shells, which wasn't calculated. The hole is taken from its band's edge, though by this method it first traps itself in this crystal, by 0.49 eV, which would lower the zero-phonon line by as much. In our tests in GaN, this method's emission peaks were 0.15 to 0.9 eV too low.", "At a charge of +3 the last hole lies on the host, is repelled by the defect, and is bound by less than the valence-band top moves from r²SCAN to HSE06, so that charge isn't counted. Whether a charge more positive than +2 is stable isn't known, since that turns on an energy that this method can't give.", "These numbers aren't settled, and are only for information. With the Fermi level at the valence-band top, the formation energy came out at −3.26 eV at a charge of +3. Counted from the valence-band top, the runs put the level (+3/+2) at 0.25 eV.", "With the Fermi level at the valence-band top, the formation energy is 13.87 eV at a charge of −2. By these runs that charge is never stable, and in a larger cell the defect may not keep it.", "O₂ is taken as no richer than at 1000 K and 1 bar, and all else is at 0 K. With the Fermi level less than 1.50 eV above the valence-band top its energy is below zero, so it would form until it had pushed the Fermi level back.", "Only the nearest neighbours are listed, so longer bonds may be left out. HSE06 often makes so wide a gap too narrow, by a few tenths of an eV or, in the widest, by over 2 eV, so levels may lie further from one edge or both than is given, and one just inside the true gap may be missed. The edges' error also passes into the formation energies of charged states, and of those with a shallow or localised carrier.", "Another form of this crystal is 1 meV per atom lower, so this one may be unstable to a distortion that this supercell can't hold."]}, "run_times": {"this_property": ["Our DFT code, r²SCAN single point (4 atoms, 196 k-points): 5 s on 4 vCPUs (Intel Xeon).", "Our DFT code, HSE06 single point with band energies (4 atoms, 81 k-points, bands at 3 k-points): 22 s on 16 vCPUs (Intel Xeon).", "Our DFT code, r²SCAN single point with band energies (4 atoms, 256 k-points, bands at 4 k-points): 4 s on 4 vCPUs (Intel Xeon).", "Our DFT code, r²SCAN DFPT Γ-point phonons, permittivity and Born charges with their ground state (4 atoms, 196 k-points, 256-point k-mesh for the field's response in a reduced basis, 672-point k-mesh for the sum of the electric susceptibility): 3.6 min on 4 vCPUs (Intel Xeon).", "pydefect, finite-size charge corrections, 32 runs: 2 to 3 s each on 4 vCPUs (Intel Xeon), summing to 68 s.", "Our DFT code, r²SCAN single point, 7 runs (48 atoms, 1 k-point): from 12 s (charged cell) to 39 s (spin-polarised) on 16 vCPUs (Intel Xeon), summing to 2.4 min.", "Its runs, timed or not, include those on the perfect crystal, and any on an element, but not those behind its hull of competing phases."]}}